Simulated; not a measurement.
{"formula": "C12H15NO4S", "space_group": "P-1", "property": "orbital make-up of the electronic states", "method": {"name": "r²SCAN+rVV10, with Löwdin's projections of the states", "program": "our DFT code", "known_error": "In our tests on 61 crystals, our DFT code and VASP agreed within 0.05 eV on a centre and 1 point on a share nine times in ten, but another choice of orbitals often changes a share by 10 to 60% of itself, and typically moves a centre by 0.1 eV, or by 0.3 for an early metal's d and 0.7 for a metal's p."}, "notes": ["Our DFT code projects the states on free atoms' orbitals, made orthogonal by Löwdin's method, and our own script averages over energy, so counts and shares are approximate.", "A shell's centre is the mean energy of the middle 80% of its filled states, over all its element's atoms, and its marks are the means around their 10% and 90% points. Its count includes its share of the bonds, so a formally empty shell has one too.", "Energies are from the valence-band top, and states are counted down to −12 eV. A shell may have gaps between its marks, so its centre is a mean and needn't be a level. Weight in a distant band can pull a mark far out, and the centre too.", "The shares of the highest filled and the lowest empty state are means over any states that are degenerate with them. Those within 0.3 eV can differ, since a flatter band nearby can outweigh that state.", "The rest of the states lies in shells that aren't named, such as most elements' outer s, or in no orbital, as between the atoms.", "The remaining notes are on the crystal's structure and ground state.", "In a crystal of molecules, the gap in r²SCAN+rVV10 was typically 35 to 45% narrower than by G₀W₀ in our tests."], "caution": "Some of these results are doubtful; see the notes after them.", "values": {"filled_shells": {"C 2p": {"electrons_per_atom": 2.8, "centre_eV": -4.51, "lower_mark_eV": -8.9, "upper_mark_eV": -1.0}, "H 1s": {"electrons_per_atom": 0.7, "centre_eV": -5.29, "lower_mark_eV": -10.0, "upper_mark_eV": -2.5}, "O 2p": {"electrons_per_atom": 4.6, "centre_eV": -3.74, "lower_mark_eV": -7.6, "upper_mark_eV": -1.5}, "N 2p": {"electrons_per_atom": 3.9, "centre_eV": -5.32, "lower_mark_eV": -10.0, "upper_mark_eV": -0.4}, "S 3p": {"electrons_per_atom": 1.5, "centre_eV": -7.33, "lower_mark_eV": -10.4, "upper_mark_eV": -4.1}}, "shares_within_0.3_eV_of_the_valence_band_top_percent": {"C 2p": 64, "N 2p": 27, "O 2p": 5, "H 1s": 2, "the rest": 2}, "shares_within_0.3_eV_of_the_conduction_band_bottom_percent": {"C 2p": 70, "O 2p": 19, "S 3p": 2, "N 2p": 2, "H 1s": 1, "the rest": 6}, "shares_of_the_highest_filled_state_percent": {"C 2p": 65, "N 2p": 26, "O 2p": 5, "H 1s": 2, "the rest": 2}, "shares_of_the_lowest_empty_state_percent": {"C 2p": 70, "O 2p": 19, "S 3p": 2, "H 1s": 2, "N 2p": 1, "the rest": 6}}, "structure": {"cell": {"a": 8.035, "b": 9.365, "c": 9.392, "alpha": 99.81, "beta": 102.76, "gamma": 107.18}, "sites": [["C", "2i", 0.0184, 0.17, 0.0943], ["C", "2i", 0.025, 0.416, 0.6793], ["C", "2i", 0.154, 0.3056, 0.1555], ["C", "2i", 0.1656, 0.4787, 0.8306], ["C", "2i", 0.215, 0.4153, 0.0639], ["C", "2i", 0.3045, 0.1273, 0.7975], ["C", "2i", 0.3201, 0.9878, 0.318], ["C", "2i", 0.3256, 0.8695, 0.6895], ["C", "2i", 0.4027, 0.1475, 0.3655], ["C", "2i", 0.406, 0.0307, 0.7392], ["C", "2i", 0.4167, 0.8998, 0.266], ["C", "2i", 0.4201, 0.78, 0.6377], ["H", "2i", 0.0237, 0.9103, 0.8399], ["H", "2i", 0.022, 0.3032, 0.6227], ["H", "2i", 0.0512, 0.8601, 0.0246], ["H", "2i", 0.0589, 0.4947, 0.6084], ["H", "2i", 0.1102, 0.5929, 0.3105], ["H", "2i", 0.1762, 0.5945, 0.887], ["H", "2i", 0.165, 0.089, 0.7247], ["H", "2i", 0.1834, 0.9339, 0.324], ["H", "2i", 0.1865, 0.8145, 0.6895], ["H", "2i", 0.3002, 0.4808, 0.824], ["H", "2i", 0.2983, 0.117, 0.9108], ["H", "2i", 0.3674, 0.4638, 0.3279], ["H", "2i", 0.3549, 0.7751, 0.2293], ["H", "2i", 0.3719, 0.2485, 0.8043], ["H", "2i", 0.3578, 0.6551, 0.5993], ["O", "2i", 0.1067, 0.1612, 0.424], ["O", "2i", 0.1073, 0.3754, 0.9237], ["O", "2i", 0.3507, 0.53, 0.1158], ["O", "2i", 0.3963, 0.3745, 0.5675], ["N", "2i", 0.2572, 0.3656, 0.3068], ["S", "2i", 0.283, 0.2616, 0.4292]], "relaxed_in": "r²SCAN+rVV10", "starting_structure": "a measured one from the Crystallography Open Database"}, "ground_state": {"method": "r²SCAN+rVV10", "program": "our DFT code", "energy_above_hull_meV_per_atom": 215, "magnetic_order": "none"}, "notes_on_the_results": {"notes": ["What a shell has below the lowest energy that is counted, as in the 2s bands of N, O and F, is left out, so its count can be short. That limit may run through a band here, so the marks and centres of S 3p may depend on it."]}, "run_times": {"this_property": ["Our DFT code, r²SCAN+rVV10 single point with density of states (66 atoms, 36 k-points, 392-point k-mesh for the density of states): 2.8 min on 16 vCPUs (AMD EPYC)."]}}